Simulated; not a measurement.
{"film": "amorphous Ga–Zn oxide (Ga:Zn = 1:5)", "defect": "one H in an oxygen vacancy", "method": "Plane-wave PAW DFT in VASP 6.6.1, with the potentials In_d, Ga_d_GW, Zn, O and H, at 450 eV, in a periodic amorphous cell of about 72 metal atoms, made self-consistent at the one k-point (¼, ¼, ¼). Each run begins with a rough one in PBEsol, which in a charged cell gives a BRMIX warning, as it starts from neutral atoms. Every run is a single point at a structure that r²SCAN relaxed in our DFT code, in a cell that a learned potential had quenched. A defect's structure is a minimum from a search about one site. It needn't be the lowest there, nor its charge the stable one. The cell has one defect for about 100 O, and a uniform background cancels any charge. Its O are matched to the perfect film's by the least movement, which also names any vacant site, and a distance from the defect is from the nearest of that site and its H. r²SCAN and LAK are meta-GGAs, and HSE06 is a screened hybrid. A quadrupole coupling, as NMR sees it, is C_Q = eQV_zz/h, where V_zz is the largest principal value in size of the electric field gradient at the nucleus, with the atoms at rest and no spin. η is that tensor's asymmetry, from 0 to 1, and near 1 the sign of C_Q means little. Q is 2.85783 for ²H, −25.58 for ¹⁷O, 772 for ¹¹⁵In, 107 for ⁷¹Ga and 122 for ⁶⁷Zn, in mb (Pyykkö, Mol. Phys. 116, 1328, 2018), the last good to 8%. The cores are frozen, so their polarisation is left out. The atoms described are any H, any hydroxyl's O, the nearest metal to any H on metal and, where electrons are trapped, the nearby metal or pair of metals whose spheres gain most s electrons in r²SCAN. Beside an H, those must also match the metals that hold the electrons in our DFT code. If that leaves no O or no metal, the most changed one is added, which is that within 4 Å whose 1s level the defect moves most, up or down. In, Ga and Zn count as bonded to O within 2.65, 2.35 and 2.5 Å, and to H within 2.45, 2.2 and 2.25, and H to O within 1.3.", "film's_making": "The film is modelled by 7 cubic, periodic and stoichiometric cells of 150 atoms, with no surface and no hydrogen of their own. A learned potential cooled each from a melt, at 30 K/ps from 1,900 to 700 K, at no pressure. Most compositions were cooled more slowly, but those like this one then tend to crystallise. 1 more of this film's cells was dropped for beginning to crystallise. r²SCAN relaxed the cells to zero pressure, though a cube keeps a shear stress of about 1 GPa, and aged them: it put a vacancy (neutral, and +2) or a proton at each O, or a hydride beside each metal atom, relaxed, undid that and relaxed again, and kept any form that was over 0.04 eV lower with no O–O or metal–metal bond. A wider search can still find lower ones. A sputtered or ALD film isn't made so, and its structure may differ.", "known_errors": "Against PySCF's r²SCAN with all electrons in 11 small molecules, the gradients at In, Ga and Zn were on average 10 to 12% too small with the usual potentials, and 2 to 4% with semicore ones, which free the next s and p shells. With either they were about 4% too small at O, and 3% too large at H. In four cells of amorphous InGaZnO₄, semicore potentials raised In's by 10%, Ga's by 9% and Zn's by 4%. No value here is corrected for that. In five defects' cells with the usual potentials, a cutoff of 600 eV or four k-points moved an element's in r²SCAN by under 1% on average. No larger cell was tried, and no second code has repeated a film.", "lab_check": "Against seven measured couplings of Zn, Ga and O in crystalline oxides and hydroxides, r²SCAN's median miss was 20%, which misses our bar of 15%, LAK's 20% and HSE06's 18%. r²SCAN's were 20 to 26% too small at three Ga, 43% at the one Zn, and up to 17% too large at three O. With semicore potentials, which we tried afterwards, its median miss was 18%. We found none at In or H, or in a film.", "series": "Quadrupole couplings: single H atoms in oxygen vacancies in amorphous Ga–Zn oxide (Ga:Zn = 1:5)", "cell": {"name": "cell 2, site 108", "atoms_with_no_defect": "Ga12 Zn60 O78", "side_Å": 12.43, "film's_density_g/cm³": 5.27}, "charge": "+1", "hydrogen_is": "H on metal", "metals_about_the_vacant_site_in_the_perfect_film": "Zn4", "atoms_within_4_Å_of_the_defect_or_described_below,_by_their_numbers_in_this_cell,_xyz_in_Å": "the vacant site: -0.34 0.17 0.25; H 149: 0.00 0.00 0.00; Zn 16: -1.03 -1.30 -0.24; Zn 69: 1.50 0.18 -0.73; O 108: -1.94 -1.50 1.52; Zn 20: -0.53 -0.86 2.81; O 117: 1.21 -0.05 2.64; O 132: 1.16 0.98 -2.51; O 77: -2.18 -1.15 -1.77; O 90: 2.24 -1.59 -1.35; O 93: 2.67 1.45 0.46; O 81: -0.15 -3.06 -0.27; Zn 43: -2.82 1.92 -0.88; O 148: -1.33 2.98 -1.39; O 100: -3.82 0.50 -0.05; Zn 13: 0.04 2.51 -2.53; Zn 27: 1.91 1.67 2.58; Zn 14: 1.09 -3.28 1.23; Zn 63: -3.78 -0.93 1.20; Zn 56: 1.09 -3.18 -1.80; Zn 17: -1.12 1.58 3.78; O 146: 0.33 -2.63 2.91", "about_this_form": ["The perfect film here is a lower form of the cell, to which the search for this defect led.", "The film doesn't go back once this defect is undone, so its changes include a lasting rearrangement."], "nuclei": [{"nucleus": "²H of atom 149", "is": "an H on metal", "neighbours_(and_how_many_O_each_metal_has)": "Zn at 1.67 Å (3 O), Zn at 1.68 Å (3 O); nearest O at 2.89 and 2.90 Å", "C_Q_MHz": {"r²SCAN": 0.065, "LAK": 0.066, "HSE06": 0.067}, "η": {"r²SCAN": 0.41, "LAK": 0.4, "HSE06": 0.41}}, {"nucleus": "¹⁷O of atom 148", "is": "the most changed O within 4 Å", "neighbours_(and_how_many_O_each_metal_has)": "Ga at 1.84 Å (4 O), Zn at 1.84 Å (3 O), Zn at 1.90 Å (4 O)", "from_the_defect_Å": 3.41, "in_the_perfect_film": "Ga at 1.82 Å (4 O), Zn at 1.92 Å (4 O), Zn at 1.93 Å (3 O)", "moved_from_there_Å": 0.23, "in_the_perfect_film_in_r²SCAN": {"C_Q_MHz": 5.56, "η": 0.39}, "C_Q_MHz": {"r²SCAN": 6.14, "LAK": 5.75, "HSE06": 6.31}, "η": {"r²SCAN": 0.16, "LAK": 0.18, "HSE06": 0.14}}, {"nucleus": "⁶⁷Zn of atom 16", "is": "the nearest metal to an H on metal", "neighbours": "O at 1.92, 1.97 and 2.00 Å; H at 1.67 Å; nearest metal Zn at 2.97 Å", "from_the_defect_Å": 1.67, "in_the_perfect_film": "O at 1.91, 1.93, 1.97 and 2.05 Å; nearest metal Zn at 2.83 Å", "moved_from_there_Å": 0.3, "in_the_perfect_film_in_r²SCAN": {"C_Q_MHz": 20.5, "η": 0.14}, "C_Q_MHz": {"r²SCAN": 11.0, "LAK": 11.2, "HSE06": 11.3}, "η": {"r²SCAN": 0.67, "LAK": 0.64, "HSE06": 0.65}}], "other_atoms_within_4_Å": {"columns": "the atom (and its neighbours), its distance from the defect in Å, C_Q in MHz in the perfect film in r²SCAN, the same here in r²SCAN, LAK and HSE06, and η here in r²SCAN", "rows": ["Zn 69 (3 O and 1 H, was 4 O) 1.68 -12.9 -5.4 -5.5 -5.7 0.23", "O 108 (Zn4) 2.64 -0.85 1.72 1.65 1.79 0.33", "Zn 20 (4 O, was 5 O) 2.76 -22.5 21.2 21.6 21.8 0.49", "O 117 (Zn3) 2.86 4.55 4.80 4.36 4.99 0.39", "O 132 (Zn4) 2.94 -1.90 -2.04 -1.90 -2.14 0.83", "O 77 (GaZn2) 3.03 4.54 4.98 4.52 5.23 0.32", "O 90 (Zn4) 3.06 -3.09 -2.97 -2.90 -3.01 0.27", "O 93 (GaZn3) 3.08 3.04 3.27 3.09 3.39 0.13", "O 81 (Zn4) 3.08 -1.56 -1.52 -1.44 -1.54 0.64", "Zn 43 (4 O, was 3 O) 3.24 43.4 -33.1 -33.3 -34.7 0.87", "O 100 (Zn4) 3.51 -3.55 -2.85 -2.71 -2.90 0.47", "Zn 13 (3 O, was 4 O) 3.56 20.6 47.9 48.5 48.6 0.62", "Zn 27 (4 O) 3.57 -34.7 -33.8 -34.2 -35.7 0.93", "Zn 14 (4 O) 3.67 -13.6 -12.5 -12.7 -13.0 0.41", "Zn 63 (4 O) 3.73 -14.1 21.2 21.7 21.7 0.61", "Zn 56 (4 O) 3.81 -9.1 -10.3 -10.5 -10.7 0.99", "Zn 17 (3 O) 3.89 49.9 51.0 51.8 51.9 0.28", "O 146 (Zn5) 3.92 -1.96 1.57 1.54 1.59 0.90"]}, "run_times": ["r²SCAN ground state, with core levels and field gradients, in VASP, 2 runs (150 atoms): 549 to 847 s each on 16 vCPUs (AMD EPYC).", "LAK ground state, with core levels and field gradients, in VASP (150 atoms): 562 s on 16 vCPUs (AMD EPYC).", "HSE06 ground state, with core levels and field gradients, in VASP (150 atoms): 2,399 s on 16 vCPUs (Intel Xeon)."]}